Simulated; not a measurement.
{"film": "amorphous Ta₃N₅", "gas": "He", "method": "Plane-wave PAW DFT in VASP 6.6.1, at Γ, in fixed periodic cells with one neutral molecule or atom of the gas. The learned potential PET-MAD-S 1.6, with D3, proposed the sites and paths, and chose the optimiser's steps. Any structure here was then relaxed on r²SCAN+rVV10's own forces, with a cutoff of 400 eV and VASP's standard PAW datasets for most non-metals. Those settings also gave the vibrations, and leave multiple bonds such as N₂'s about 1% too long. Energies are single points at those structures, with more accurate datasets and a cutoff of 600 eV, in r²SCAN+rVV10, rev-vdW-DF2, PBE0-D3(BJ) and r²SCAN. The last lacks long-range dispersion, and any of them may prefer another site or path than the first's. Spin is assumed to be absent. Energies have no zero-point or thermal term, unless they say so.", "cells": "The film is modelled by 5 periodic cells, with no surface, which were chosen from 8 for a low energy and a wide gap. They were quenched from the melt, with springs to keep hot anions from pairing: 3 by the learned potential NEP89, under 1 GPa, at a median of about 40 K/ps and 2 by the learned potential PET-MAD-S 1.6 at a median of about 300 K/ps. The learned potential PET-MAD-S 1.6 then annealed each briefly and kept whichever of 230 or more local disturbances lowered it, and r²SCAN+rVV10 relaxed it to zero stress. This case tried 5 of them, with their atoms relaxed again in VASP.", "check_against_measurements": "This case has no verdict of its own. r²SCAN+rVV10's medians, with zero-point energy, were compared with measurements by marks that were set beforehand. Plain, melt-quenched amorphous SiO₂ passes, against silica glass. For He, Ne, H₂, O₂, Ar and N₂ the barriers to diffusion are off by 0.11 eV (14%) on average, and the permeabilities, at 200 to 1,000 °C, by a factor of 5. With Kr too, the permeabilities' activation energies are off by 0.16 eV (19%). Ar's barriers are too high, and O₂'s and N₂'s too low. SiO₂ of ordinary density that was built by bond switching is too open: its permeabilities are about 30 times too high, and their activation energies just miss their mark of 25%. A looser set of four barriers to diffusion, whose real films may differ from these cells, is off by 44%, and misses its mark of 35%. He's in amorphous ZrSiO₄ is within 1%, and water's is too low by under 10% in SiO₂ and by about a quarter in porous SiCOH, but H₂'s in hydrogenated carbon is six times too high. Against membranes that probably have pores or defects, with no mark, the activation energies of He and H₂ in SiC:H are six to eight times too high, and in the most methylated SiCOH, He's is about 20% too high and CO₂'s a third of the measured one. So a deposited film may pass a gas far more easily than these cells do.", "known_errors": "These are of the barrier to permeation in r²SCAN+rVV10, with percentages of the values' mean size. A case's cells scatter by 0.42 eV (37%) on average, as a standard deviation, so a median of five is itself rough. In cells of 22 films, nearly all of light elements, eight k-points or single points in a second code (our DFT code) each moved it by under 0.01 eV (under 1%) on average. Relaxing at the final settings moved it by 0.02 eV (1%), mostly through one cell that fell by a fifth. In the learned potential, eight copies of the cell with one molecule lowered it by 0.04 eV (3%) on average, and by up to 0.12 eV, in the 20 that converged. A harder search from another seed gave the same value, to 0.03 eV, in 24 of 28 cells, a lower one in two, a higher one in one, and no path in one. ", "film_alone": {"atoms_in_a_cell": {"N": 70, "Ta": 42}, "density_g_per_cm3": 10.25, "median_gap_at_Γ_eV": {"r²SCAN+rVV10": 1.62, "rev-vdW-DF2": 1.36, "PBE0-D3(BJ)": 3.0, "r²SCAN": 1.63}}, "definitions": "A cell's path is the lowest that was found on which the gas can go on without end, in any one direction, through the periodic film. A window is a narrow place between two voids, and a top is a maximum of the energy along a path. The barrier to permeation is the highest top's energy minus the free gas's, and is negative where the whole path lies below that. The barrier to diffusion is that top's energy minus the cell's lowest site's, for a gas that has come to equilibrium among the sites. The gas has to stay whole, with no new covalent bond, though it may bind to a metal's ion, and H₂O, NH₃, HF and H₂ to any cation. Nothing here includes pinholes, cracks, grain boundaries, pores wider than a cell or transport after a reaction, any of which can carry far more in a real film. The potential searched the windows, dropping any hop in which the gas reacts, and it alone shows that a path joins up. DFT converged those of its tops that could be the highest, and their rivals, and then relaxed to both sides of the highest. A ring is a loop of the film's bonds at that top. The gas is followed in straight lines from the top to the minima on both sides, and may cross the smallest ring well before or after the top, which counts only if that ring is still whole. A larger ring is also named if one was found around the gas at the top. A top's lowest vibration is taken for the one along the path, and is left out. The gas's vibrations are harmonic, with the film held. One whose force constant is negative or under 0.05 eV/Å² is listed as soft, and is raised to that wherever it's used. The film's strain energy is that of its atoms as they stand, with the gas taken away, minus the relaxed film's. Two of the film's atoms count as bonded up to 0.33 Å beyond their covalent radii's sum, but not a metal to a metal, Si or Ge, nor two cations that only share an edge. A bond is listed as broken or made only if their distance also changes by more than 0.5 Å.", "cells_with_a_value": 5, "median_barrier_to_permeation_eV": {"r²SCAN+rVV10": 1.77, "rev-vdW-DF2": 1.86, "PBE0-D3(BJ)": 1.71, "r²SCAN": 1.81}, "methods_with_dispersion_agree_on_that": {"on_the_sign": true, "spread_eV": 0.15, "as_a_percent_of_r²SCAN+rVV10's": 8}, "median_barrier_to_diffusion_eV": {"r²SCAN+rVV10": 1.64, "rev-vdW-DF2": 1.63, "PBE0-D3(BJ)": 1.52, "r²SCAN": 1.62}, "r²SCAN+rVV10's_medians_with_the_gas's_zero-point_energy_eV": {"permeation": 1.86, "diffusion": 1.68}, "rough_permeability": {"about": "By transition-state theory at each cell's highest top alone: (kT/h) × (q_top/q_gas) × exp(−E/kT) × L²/(3V) ÷ RT. E is the barrier to permeation with no zero-point energy, L the path's repeat and V the cell's volume. q_top is the partition function of the gas's vibrations there, less the lowest, and q_gas the free ideal gas's in a unit volume, both from the bottoms of their wells. Every method takes r²SCAN+rVV10's vibrations. For a dilute gas, the flux through a film is this times the difference in pressure, divided by the thickness. It leaves out other paths and tops, tunnelling, the film's own motion and any change in the film on heating. It's therefore uncertain by a power of ten at best, and by many where the barrier is high, the film is cold or the cells differ.", "median_log10_of_mol_per_m_s_Pa": {"25 °C": {"r²SCAN+rVV10": -44.4, "rev-vdW-DF2": -46.1, "PBE0-D3(BJ)": -43.1, "r²SCAN": -45.2}, "200 °C": {"r²SCAN+rVV10": -33.0, "rev-vdW-DF2": -34.1, "PBE0-D3(BJ)": -32.1, "r²SCAN": -33.5}, "400 °C": {"r²SCAN+rVV10": -27.3, "rev-vdW-DF2": -28.1, "PBE0-D3(BJ)": -26.6, "r²SCAN": -27.6}}, "r²SCAN+rVV10's_in_each_cell": {"25 °C": [-43.7, -44.4, -46.7, -47.4, -41.1], "200 °C": [-32.5, -33.0, -34.5, -34.9, -30.9], "400 °C": [-26.8, -27.3, -28.3, -28.6, -25.7]}}, "by_cell": {"cell 1": {"search": "The potential tried 71 windows and relaxed 16 hops among 22 sites, in 10,268 force calls. The path repeats after 11.5 Å. DFT was run at 2 of its 5 tops, and at 0 of rival paths.", "highest_top": {"energy_above_the_free_gas_eV": {"r²SCAN+rVV10": 1.74, "rev-vdW-DF2": 1.79, "PBE0-D3(BJ)": 1.71, "r²SCAN": 1.81}, "r²SCAN+rVV10": {"it_is": "a converged saddle", "zero-point_energy_above_the_free_gas's_eV": 0.08, "gas's_wavenumbers_per_cm": [380, 890], "nearest_contacts_Å": "He···N 2.04, He···N 2.05, He···Ta 2.31, He···Ta 2.43, He···N 2.44, He···N 2.48", "gas's_Bader_charge": -0.06, "from_its_centre_to_the_untouched_film's_nearest_atom_Å": 1.82, "film's_largest_move_Å": "N 0.23", "film's_strain_energy_eV": 0.33, "film's_bonds_changed": "none", "film's_atoms_within_4_Å_of_that_centre": "N -1.12 -0.78 1.51; N 1.07 0.99 -1.44; Ta 2.11 -0.62 -0.71; Ta -1.49 1.20 1.50; N -1.88 1.44 -0.57; N 0.83 -2.16 -0.89; N 2.09 -0.79 1.18; Ta -0.71 1.21 -2.17; Ta 0.08 -2.39 1.18; N 0.12 2.22 1.64; N -1.32 -0.71 -2.53; Ta -0.43 -2.47 -2.50; Ta -1.52 -1.05 3.44; N -1.25 -3.64 0.77; N 0.43 3.86 -0.63; N -1.61 1.04 3.47"}}, "barrier_to_diffusion_eV": {"r²SCAN+rVV10": 1.52, "rev-vdW-DF2": 1.53, "PBE0-D3(BJ)": 1.52, "r²SCAN": 1.51}, "the_step_across_that_top_in_r²SCAN+rVV10": {"gas's_move_Å": 5.9, "film's_largest_move_Å": 0.1, "smallest_ring_found_that_the_gas_passes_through": "Ta₄N₄", "top_above_the_minima_on_its_two_sides,_at_the_relaxations'_settings_eV": [1.19, 1.53]}}, "cell 2": {"search": "The potential tried 71 windows and relaxed 20 hops among 25 sites, in 8,572 force calls. The path repeats after 11.5 Å. DFT was run at 1 of its 5 tops, and at 0 of rival paths.", "highest_top": {"energy_above_the_free_gas_eV": {"r²SCAN+rVV10": 1.77, "rev-vdW-DF2": 1.88, "PBE0-D3(BJ)": 1.63, "r²SCAN": 1.81}, "r²SCAN+rVV10": {"it_is": "a converged saddle", "zero-point_energy_above_the_free_gas's_eV": 0.09, "gas's_wavenumbers_per_cm": [720, 800], "nearest_contacts_Å": "He···Ta 2.02, He···N 2.02, He···N 2.04, He···N 2.19, He···N 2.31, He···N 2.63", "gas's_Bader_charge": -0.06, "from_its_centre_to_the_untouched_film's_nearest_atom_Å": 1.65, "film's_largest_move_Å": "N 0.39", "film's_strain_energy_eV": 0.36, "film's_bonds_changed": {"broken": {"Ta–N": 1}}, "film's_atoms_within_4_Å_of_that_centre": "Ta 0.09 -0.11 2.01; N 0.55 -1.33 -1.41; N -0.87 1.77 -0.52; N -0.38 -1.82 1.17; N 0.92 1.64 1.35; N 2.12 -0.78 1.35; Ta 1.25 -2.41 0.12; Ta 1.01 2.61 -0.33; N -1.72 0.79 2.11; Ta -2.64 1.34 0.41; N 1.15 1.73 -2.16; Ta 1.45 -0.08 -2.77; Ta -1.13 1.66 -2.43; N -2.87 0.66 -1.64; Ta 2.82 1.14 1.69; N -0.63 -0.05 -3.44; Ta -0.68 -2.00 -2.80; N -3.45 -0.62 0.74; N 3.20 2.03 -0.02; N 0.26 -1.05 3.67; N -2.51 -2.26 -1.89"}}, "barrier_to_diffusion_eV": {"r²SCAN+rVV10": 1.65, "rev-vdW-DF2": 1.73, "PBE0-D3(BJ)": 1.52, "r²SCAN": 1.62}, "the_step_across_that_top_in_r²SCAN+rVV10": {"gas's_move_Å": 4.0, "film's_largest_move_Å": 0.1, "smallest_ring_found_that_the_gas_passes_through": "Ta₄N₄", "larger_ring_found_around_the_gas_at_the_top": "Ta₅N₅", "top_above_the_minima_on_its_two_sides,_at_the_relaxations'_settings_eV": [0.74, 0.72]}}, "cell 3": {"search": "The potential tried 76 windows and relaxed 69 hops among 53 sites, in 30,946 force calls. The path repeats after 11.2 Å. DFT was run at 5 of its 8 tops, and at 3 of rival paths.", "highest_top": {"energy_above_the_free_gas_eV": {"r²SCAN+rVV10": 1.9, "rev-vdW-DF2": 1.86, "PBE0-D3(BJ)": 1.85, "r²SCAN": 1.97}, "r²SCAN+rVV10": {"it_is": "a converged saddle", "zero-point_energy_above_the_free_gas's_eV": 0.1, "gas's_wavenumbers_per_cm": [750, 830], "nearest_contacts_Å": "He···N 2.04, He···N 2.06, He···N 2.15, He···N 2.19, He···N 2.26, He···Ta 2.43", "gas's_Bader_charge": -0.07, "from_its_centre_to_the_untouched_film's_nearest_atom_Å": 1.84, "film's_largest_move_Å": "N 0.63", "film's_strain_energy_eV": 0.29, "film's_bonds_changed": {"broken": {"Ta–N": 1}}, "film's_atoms_within_4_Å_of_that_centre": "N -0.30 -0.20 2.01; N -0.87 -1.80 -0.49; N 0.04 2.04 0.68; N 0.27 0.19 -2.16; N 2.10 0.82 -0.15; Ta 0.74 -1.70 -1.57; Ta 0.76 1.98 -1.22; Ta 1.58 1.20 1.79; Ta -1.97 -1.56 1.20; Ta -1.31 1.59 2.01; N 2.30 -2.02 -0.31; Ta -1.84 0.47 -2.52; N -2.80 0.23 1.50; N -1.27 2.40 -1.94; Ta 3.60 -0.40 -0.08; Ta 0.36 -1.43 3.40; N -2.43 2.74 0.77; N -3.50 0.27 -1.55; N -1.14 -2.73 2.55; N 1.79 -0.12 3.51"}}, "barrier_to_diffusion_eV": {"r²SCAN+rVV10": 1.64, "rev-vdW-DF2": 1.57, "PBE0-D3(BJ)": 1.58, "r²SCAN": 1.64}, "the_step_across_that_top_in_r²SCAN+rVV10": {"gas's_move_Å": 5.4, "film's_largest_move_Å": 0.2, "smallest_ring_found_that_the_gas_passes_through": "Ta₄N₄", "top_above_the_minima_on_its_two_sides,_at_the_relaxations'_settings_eV": [1.36, 0.9]}}, "cell 4": {"search": "The potential tried 73 windows and relaxed 52 hops among 49 sites, in 21,858 force calls. The path repeats after 11.3 Å. DFT was run at 4 of its 8 tops, and at 4 of rival paths.", "highest_top": {"energy_above_the_free_gas_eV": {"r²SCAN+rVV10": 1.95, "rev-vdW-DF2": 1.97, "PBE0-D3(BJ)": 1.9, "r²SCAN": 2.01}, "r²SCAN+rVV10": {"it_is": "a converged saddle", "zero-point_energy_above_the_free_gas's_eV": 0.09, "gas's_wavenumbers_per_cm": [560, 930], "nearest_contacts_Å": "He···N 1.94, He···N 2.04, He···N 2.18, He···Ta 2.27, He···N 2.35, He···Ta 2.47", "gas's_Bader_charge": -0.06, "from_its_centre_to_the_untouched_film's_nearest_atom_Å": 1.66, "film's_largest_move_Å": "N 0.30", "film's_strain_energy_eV": 0.39, "film's_bonds_changed": "none", "film's_atoms_within_4_Å_of_that_centre": "N 0.07 -1.81 -0.69; N -0.40 1.92 0.56; N 1.84 0.36 -1.11; Ta -1.28 0.67 1.76; N -2.03 -0.93 0.72; Ta 0.90 2.02 -1.11; N -0.05 -0.81 2.44; Ta -0.45 -2.40 1.18; Ta 2.07 -1.95 -0.80; Ta -3.06 -0.62 -0.85; N -2.59 1.28 -1.62; Ta -0.36 -2.19 -2.53; N 1.49 -2.89 0.98; N -0.09 1.99 -2.95; N -2.98 1.65 1.24; N 1.93 3.06 0.29; Ta -2.12 3.00 -0.13; N 3.51 -0.99 0.51; N -0.82 -0.57 -3.61; Ta 3.81 0.29 -0.88; N -2.55 -2.04 -2.21"}}, "barrier_to_diffusion_eV": {"r²SCAN+rVV10": 1.64, "rev-vdW-DF2": 1.63, "PBE0-D3(BJ)": 1.62, "r²SCAN": 1.64}, "the_step_across_that_top_in_r²SCAN+rVV10": {"gas's_move_Å": 3.8, "film's_largest_move_Å": 0.1, "smallest_ring_found_that_the_gas_passes_through": "Ta₄N₄", "top_above_the_minima_on_its_two_sides,_at_the_relaxations'_settings_eV": [1.67, 1.09]}}, "cell 5": {"search": "The potential tried 74 windows and relaxed 39 hops among 37 sites, in 20,699 force calls. The path repeats after 11.4 Å. DFT was run at 4 of its 6 tops, and at 2 of rival paths.", "highest_top": {"energy_above_the_free_gas_eV": {"r²SCAN+rVV10": 1.59, "rev-vdW-DF2": 1.65, "PBE0-D3(BJ)": 1.5, "r²SCAN": 1.64}, "r²SCAN+rVV10": {"it_is": "a converged saddle", "zero-point_energy_above_the_free_gas's_eV": 0.07, "gas's_wavenumbers_per_cm": [450, 710], "nearest_contacts_Å": "He···Ta 2.10, He···N 2.18, He···N 2.21, He···N 2.24, He···N 2.40, He···Ta 2.47", "gas's_Bader_charge": -0.06, "from_its_centre_to_the_untouched_film's_nearest_atom_Å": 1.91, "film's_largest_move_Å": "N 0.37", "film's_strain_energy_eV": 0.36, "film's_bonds_changed": {"made": {"Ta–N": 1}}, "film's_atoms_within_4_Å_of_that_centre": "Ta -0.49 -1.87 -0.82; N 1.65 1.26 0.67; N -1.27 -0.24 -1.79; N -0.58 -1.88 1.07; N -1.78 1.60 0.21; Ta -0.26 2.14 1.20; N 1.29 -0.95 -2.19; Ta 2.50 0.54 -0.94; N 0.14 0.60 2.67; Ta -1.23 -0.99 2.66; N 2.81 -1.42 -0.18; Ta -2.23 1.50 -1.68; Ta 0.14 0.36 -3.33; N 1.75 1.79 -2.25; Ta 2.21 0.98 2.66; N -2.09 -2.70 -1.40; N 0.74 -3.50 -1.10; N 0.46 3.71 0.30; N -2.71 0.32 2.59; N -0.92 2.09 -3.12; Ta 2.40 -2.54 -1.80"}}, "barrier_to_diffusion_eV": {"r²SCAN+rVV10": 1.6, "rev-vdW-DF2": 1.65, "PBE0-D3(BJ)": 1.52, "r²SCAN": 1.58}, "the_step_across_that_top_in_r²SCAN+rVV10": {"gas's_move_Å": 2.7, "film's_largest_move_Å": 0.8, "smallest_ring_found_that_the_gas_passes_through": "Ta₄N₄", "larger_ring_found_around_the_gas_at_the_top": "Ta₅N₅", "top_above_the_minima_on_its_two_sides,_at_the_relaxations'_settings_eV": [0.06, 1.14]}}}, "notes_on_the_results": {"doubts": ["At cell 4's lowest site, the film has settled 0.06 eV below its first form, even with the gas taken out, so that energy counts from the settled film."]}, "run_times": ["r²SCAN+rVV10 relaxation and vibrations of the free gas, in VASP (1 atoms): 45 s on 16 vCPUs (AMD EPYC).", "single points in r²SCAN+rVV10, then rev-vdW-DF2, then r²SCAN, then PBE0-D3(BJ), in VASP, 17 runs (1 to 113 atoms): 185 to 10,420 s each on 16 vCPUs (AMD EPYC, Intel Xeon).", "r²SCAN+rVV10 relaxation of the film alone, in VASP, 9 runs (112 atoms): 568 to 14,136 s each on 16 vCPUs (AMD EPYC, Intel Xeon).", "the search for sites and paths with the learned potential PET-MAD-S 1.6, 5 runs (113 atoms): 916 to 4,360 s each on 16 vCPUs (Intel Xeon).", "r²SCAN+rVV10 relaxation of the gas at a site, in VASP, 15 runs (113 atoms): 345 to 2,475 s each on 16 vCPUs (AMD EPYC, Intel Xeon).", "r²SCAN+rVV10 search for the saddle at a top, in VASP, 25 runs (113 atoms): 705 to 11,495 s each on 16 vCPUs (AMD EPYC, Intel Xeon).", "r²SCAN+rVV10 relaxations from both sides of the highest top, in VASP, 5 runs (113 atoms): 2,137 to 11,127 s each on 16 vCPUs (AMD EPYC, Intel Xeon).", "single points in r²SCAN+rVV10, in VASP, 10 runs (112 atoms): 713 to 1,485 s each on 16 vCPUs (AMD EPYC, Intel Xeon).", "r²SCAN+rVV10 vibrations of the gas in the held film, in VASP, 10 runs (113 atoms): 463 to 1,344 s each on 16 vCPUs (AMD EPYC, Intel Xeon)."]}